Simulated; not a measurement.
{"formula": "Ni9GaSb2", "space_group": "P4/mmm", "property": "electric field gradients and quadrupole couplings", "method": {"name": "r²SCAN", "program": "our DFT code", "known_error": "In our tests on 74 crystals, 83 quadrupole couplings of various elements lay typically 10% from the measured ones, and within 25% four times in five, though small ones can be far off."}, "notes": ["The gradients are for atoms at rest. Vzz is the tensor's principal value of largest size. A coupling is the size of eQVzz/h, for the isotope's tabulated quadrupole moment Q (Stone, IAEA, INDC(NDS)-0833, 2021). A site's number counts its element's sites in the structure's order.", "Spin–orbit coupling is left out, which can move the gradients at and beside Sb. In our tests it moved some heavy elements' by next to nothing, and Bi's in Bi₂Se₃ by over half.", "The gradient at Ni1, Ni2, Ni3 and Ni4 is less sure than the known error says. In our repeats of gradients over 0.3 × 10²¹ V/m² that passed our other checks, our DFT code's and VASP's sizes differed by over a quarter at 17 of 48 sites of Ni and 12 of 44 of Ir, against 4% of all others."], "caution": "Some of these results are doubtful; see the notes after them.", "values": {"sites": {"Ni1": {"Vzz_1e21_V_per_m2": -4.34, "asymmetry": 0.0, "isotope": "61Ni", "quadrupole_coupling_size_MHz": 17.0, "highest_NQR_line_MHz": 8.51}, "Ni2": {"Vzz_1e21_V_per_m2": -5.51, "asymmetry": 0.09, "isotope": "61Ni", "quadrupole_coupling_size_MHz": 21.6, "highest_NQR_line_MHz": 10.8}, "Ni3": {"Vzz_1e21_V_per_m2": -5.47, "asymmetry": 0.0, "isotope": "61Ni", "quadrupole_coupling_size_MHz": 21.4, "highest_NQR_line_MHz": 10.7}, "Ni4": {"Vzz_1e21_V_per_m2": -4.63, "asymmetry": 0.04, "isotope": "61Ni", "quadrupole_coupling_size_MHz": 18.1, "highest_NQR_line_MHz": 9.06}, "Ga": {"Vzz_1e21_V_per_m2": -0.14, "asymmetry": 0.0, "isotope": "69Ga", "quadrupole_coupling_size_MHz": 0.57, "highest_NQR_line_MHz": 0.285}, "Sb": {"Vzz_1e21_V_per_m2": 1.76, "asymmetry": 0.0, "Vzz_axis": "along c", "isotope": "121Sb", "quadrupole_coupling_size_MHz": 23.0, "highest_NQR_line_MHz": 6.91}}}, "structure": {"cell": {"a": 3.652, "c": 10.837}, "sites": [["Ni", "1a", 0, 0, 0], ["Ni", "2e", 0, 0.5, 0.5], ["Ni", "2g", 0, 0, 0.3319], ["Ni", "4i", 0, 0.5, 0.1579], ["Ga", "1c", 0.5, 0.5, 0], ["Sb", "2h", 0.5, 0.5, 0.326]], "relaxed_in": "r²SCAN", "starting_structure": "a calculated one from the Alexandria database"}, "ground_state": {"method": "r²SCAN", "program": "our DFT code", "energy_above_hull_meV_per_atom": 13, "magnetic_order": "none"}, "notes_on_the_results": {"notes": ["By Löwdin's projections, Sb's p orbital along the axis of Vzz holds 1.17 electrons, and the two across it 1.19 each on average. These counts move charge from anions to cations, so they compare only between sites with like neighbours, and to about 0.03 electron. In our tests an imbalance of under 0.2 electron followed the gradient poorly.", "At Ni1, Ni2, Ni3, Ni4 and Ga, a coarser mesh of k-points may change the gradient by up to a quarter, or by 0.04 × 10²¹ V/m² where it is small."]}, "run_times": {"this_property": ["Our DFT code, r²SCAN single point with electric field gradients (12 atoms, 1,296 k-points): 21 s on 16 vCPUs (AMD EPYC).", "Our DFT code, r²SCAN single point with electric field gradients (12 atoms, 588 k-points): 34 s on 4 vCPUs (AMD EPYC).", "Our DFT code, r²SCAN single point (12 atoms, 588 k-points): 47 s on 4 vCPUs (AMD EPYC).", "Together these used 11 vCPU-minutes."]}}